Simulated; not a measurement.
{"formula": "HfTiSi2O8", "space_group": "I-4m2", "property": "orbital make-up of the electronic states", "method": {"name": "r²SCAN, with Löwdin's projections of the states", "program": "our DFT code", "known_error": "In our tests on 61 crystals, our DFT code and VASP agreed within 0.05 eV on a centre and 1 point on a share nine times in ten, but another choice of orbitals often changes a share by 10 to 60% of itself, and typically moves a centre by 0.1 eV, or by 0.3 for an early metal's d and 0.7 for a metal's p."}, "notes": ["Our DFT code projects the states on free atoms' orbitals, made orthogonal by Löwdin's method, and our own script averages over energy, so counts and shares are approximate.", "A shell's centre is the mean energy of the middle 80% of its filled states, over all its element's atoms, and its marks are the means around their 10% and 90% points. Its count includes its share of the bonds, so a formally empty shell has one too.", "What a shell has below the lowest energy that is counted, as in the 2s bands of N, O and F, is left out, so its count can be short.", "Energies are from the valence-band top, and states are counted down to −12 eV. A shell may have gaps between its marks, so its centre is a mean and needn't be a level. Weight in a distant band can pull a mark far out, and the centre too.", "The shares of the highest filled and the lowest empty state are means over any states that are degenerate with them. Those within 0.3 eV can differ, since a flatter band nearby can outweigh that state.", "The rest of the states lies in shells that aren't named, such as most elements' outer s, or in no orbital, as between the atoms. Most metals' empty p shells aren't projected on, so their neighbours' counts and shares take in part of that weight.", "These states are calculated without spin–orbit coupling, which would split Hf 5d.", "The remaining notes are on the crystal's structure and ground state.", "The gap in r²SCAN is typically 20 to 30% too narrow, by our tests."], "values": {"filled_shells": {"Hf 5d": {"electrons_per_atom": 1.6, "centre_eV": -3.6, "lower_mark_eV": -6.1, "upper_mark_eV": -1.4}, "Ti 3d": {"electrons_per_atom": 1.9, "centre_eV": -3.27, "lower_mark_eV": -5.7, "upper_mark_eV": -1.2}, "Si 3p": {"electrons_per_atom": 0.8, "centre_eV": -4.26, "lower_mark_eV": -5.6, "upper_mark_eV": -2.0}, "O 2p": {"electrons_per_atom": 5.0, "centre_eV": -2.72, "lower_mark_eV": -5.6, "upper_mark_eV": -0.7}}, "shares_within_0.3_eV_of_the_valence_band_top_percent": {"O 2p": 98, "Ti 3d": 1, "the rest": 1}, "shares_within_0.3_eV_of_the_conduction_band_bottom_percent": {"Ti 3d": 82, "O 2p": 13, "Si 3p": 2, "Hf 5d": 1, "the rest": 2}, "shares_of_the_highest_filled_state_percent": {"O 2p": 99, "the rest": 1}, "shares_of_the_lowest_empty_state_percent": {"Ti 3d": 84, "O 2p": 10, "Si 3p": 4, "the rest": 2}}, "structure": {"cell": {"a": 6.449, "c": 5.921}, "sites": [["Hf", "2a", 0, 0, 0], ["Ti", "2c", 0, 0.5, 0.25], ["Si", "2b", 0, 0, 0.5], ["Si", "2d", 0, 0.5, 0.75], ["O", "8i", 0.1911, 0, 0.6799], ["O", "8i", 0.3166, 0, 0.0649]], "relaxed_in": "r²SCAN", "starting_structure": "a calculated one from the Alexandria database"}, "ground_state": {"method": "r²SCAN", "program": "our DFT code", "energy_above_hull_meV_per_atom": 79, "magnetic_order": "none"}, "run_times": {"this_property": ["Our DFT code, r²SCAN single point with density of states (12 atoms, 6×6×6 k-mesh, 13×13×13 k-mesh for the density of states): 16 s on 16 vCPUs (AMD EPYC)."]}}